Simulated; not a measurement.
{"formula": "KCdScBr6", "space_group": "P-31c", "property": "Bader charges", "method": {"name": "r²SCAN+rVV10, with Bader's analysis of the density", "program": "our DFT code", "known_error": "In our tests on over 100 crystals, our DFT code's and VASP's mean charges of an element differed by 0.01 e in the median, and by about 0.3 e at most, in perchlorates, where our DFT code's match a calculation with all the electrons."}, "notes": ["A Bader charge is not an oxidation state: in a salt it's usually smaller, and in an alloy it also counts how the atoms share the space.", "Our own script averages the atoms' charges, and gives any maximum of the density on a bond between two like atoms of a non-metal or metalloid to those atoms.", "The remaining notes are on the crystal's structure and ground state.", "The gap of a halide in r²SCAN+rVV10 is typically 25 to 35% too narrow, by our tests."], "structure": {"cell": {"a": 7.017, "c": 13.803}, "sites": [["K", "2b", 0, 0, 0], ["Cd", "2c", "1/3", "2/3", 0.25], ["Sc", "2d", "2/3", "1/3", 0.25], ["Br", "12i", 0.0124, 0.3771, 0.637]], "relaxed_in": "r²SCAN+rVV10", "starting_structure": "a calculated one from the Alexandria database"}, "values": {"mean_charges_e": {"K": 0.86, "Cd": 1.11, "Sc": 1.94, "Br": -0.65}, "mean_basin_volumes_Å3": {"K": 22.0, "Cd": 16.9, "Sc": 10.4, "Br": 40.0}}, "ground_state": {"method": "r²SCAN+rVV10", "program": "our DFT code", "energy_above_hull_meV_per_atom": 25, "magnetic_order": "none"}, "run_times": {"this_property": ["Our DFT code, r²SCAN+rVV10 single point with Bader charges (18 atoms, 75 k-points): 18 s on 16 vCPUs (Intel Xeon)."]}}